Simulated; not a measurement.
{"formula": "CdCr2Se4", "space_group": "Fd-3m", "property": "dielectric response", "method": {"name": "r²SCAN finite displacements for the vibrations and the Born charges, by forces and Berry phases, and HSE06 perturbation theory for the electronic permittivity, at 0 K, in its magnetic order", "program": "dft", "known_error": "In our tests of this method on magnetic insulators in which HSE06 gave a value, most of them with a U, the electronic permittivity was typically 5% from the measured one (12 crystals, whose mean errors reached 10%), and the static one typically 7% (15, many measured at room temperature, whose mean errors reached 21%)."}, "notes": ["The indices and the reflectance, at normal incidence, hold well below the gap and above the vibrations, and the polarisability is by Clausius and Mossotti's relation.", "Tensors have x along a and y in the plane of a and b, and a Born tensor is that of the atom at its site's listed position, with a row for each direction of the field.", "The listed frequencies are harmonic, at Γ and transverse, with each degenerate set given once. Stability away from Γ wasn't calculated.", "The remaining notes are on the crystal's structure and ground state.", "r²SCAN can choose the wrong magnetic order, or give one to a crystal that really has none."], "caution": "Some of these results are doubtful; see the notes after them.", "values": {"static_permittivity": 11.3, "electronic_permittivity": 8.77, "ionic_permittivity": 2.58, "refractive_index": 2.96, "principal_refractive_indices": [2.961, 2.961, 2.961], "birefringence": 0.0, "reflectance_below_the_gap": 0.245, "electronic_polarisability_Å3_per_formula_unit": 27.2, "static_permittivity_tensor": [[11.3, 0, 0], [0, 11.3, 0], [0, 0, 11.3]], "electronic_permittivity_tensor": [[8.77, 0, 0], [0, 8.77, 0], [0, 0, 8.77]], "born_charges_e": [{"site": "Cd", "mean": 2.33}, {"site": "Cr", "mean": 2.02, "tensor": [[2.02, 0.8, 0.8], [0.8, 2.02, 0.8], [0.8, 0.8, 2.02]]}, {"site": "Se", "mean": -1.59, "tensor": [[-1.59, 0.02, 0.02], [0.02, -1.59, 0.02], [0.02, 0.02, -1.59]]}], "infrared_active_frequencies_cm-1": [80, 185, 256, 282], "permittivity_that_each_adds": [0.72, 0.25, 1.5, 0.1], "other_optical_frequencies_cm-1": [83, 90, 137, 146, 148, 164, 212, 214, 227, 231, 236, 289], "highest_polar_longitudinal_frequency_cm-1": 287}, "measured": ["The measured highest infrared-active phonon that isn't an LO mode is 288 cm⁻¹, by infrared spectroscopy (quoted by Kushwaha and Kushwaha, Indian Journal of Physics, 2007).", "A measured frequency includes anharmonicity, which a harmonic one leaves out, and a mode that the measurement doesn't see can lie higher.", "Measured: electronic permittivity 11 (spinel, 295 K).", "Measured: electronic permittivity 11.3 (spinel, 80 K).", "Measured: refractive index 3.02 (spinel, 298 K).", "Measured: static permittivity 10.28 (spinel, 300 K)."], "structure": {"origin_choice": 2, "cell": {"a": 10.81}, "sites": [["Cd", "8a", 0.125, 0.125, 0.125], ["Cr", "16d", 0.5, 0.5, 0.5], ["Se", "32e", 0.2646, 0.2646, 0.2646]], "relaxed_in": "r²SCAN", "starting_structure": "a measured one from the Crystallography Open Database"}, "ground_state": {"method": "r²SCAN", "program": "dft", "energy_above_hull_meV_per_atom": 0, "magnetic_order": "ferromagnetic"}, "notes_on_the_results": {"notes": ["Perturbation theory here doesn't take r²SCAN with spin, so the electronic permittivity is HSE06's, on the same structure. The DFT code puts the error of ε∞ from its k-points at 0.13, or 1.5% of its mean, which is within the 5% that we allow.", "Of the 2.58 that the ions add to the mean permittivity, 1.50 comes from the vibration at 256 cm⁻¹ (kinetic energy 77% Cr and 23% Se), 0.72 from that at 80 cm⁻¹ (50% Cd, 39% Se and 12% Cr) and 0.25 from that at 185 cm⁻¹ (55% Se, 29% Cd and 16% Cr). The polar vibrations' mean frequency, weighted by what each adds and taken over inverse squares, is 134 cm⁻¹.", "The lowest optical vibration's kinetic energy is 50% Cd, 39% Se and 12% Cr, and the highest one's 92% Cr.", "Where the gap without exact exchange is narrow or closed, as it is here, HSE06's electronic permittivity can be far off.", "The structure's symmetry forbids piezoelectricity.", "For comparison, the crystal was relaxed again and calculated wholly in PBEsol, with a U of 2.8 eV on Cr. Its volume there is 1.3% smaller. Its gap on the k-mesh is then 0.28 eV. That gives a mean electronic permittivity of 11.90 and a static one of 13.8, with the lowest vibration at 77 cm⁻¹. That relaxation, and any run in PBEsol with phonons or Berry phases, count in this record's times, but not in its values.", "The remaining notes are on the crystal's structure and ground state.", "Without a U, the gap in r²SCAN of a compound with moments on an open d shell can be several times too narrow."]}, "run_times": {"this_property": ["r²SCAN finite-difference Γ-point phonons with their ground state (14 atoms, 4×4×4 k-mesh, spin-polarised): 60 s on 16 vCPUs (AMD EPYC).", "r²SCAN single point with Berry-phase polarisation (14 atoms, 5×5×5 k-mesh, spin-polarised): 21 s on 4 vCPUs (AMD EPYC).", "r²SCAN single point with Berry-phase polarisation, 4 runs (14 atoms, 5×5×5 k-mesh, spin-polarised): 20 to 33 s each on 16 vCPUs (AMD EPYC), summing to 1.8 min.", "HSE06 single point (14 atoms, 3×3×3 k-mesh, spin-polarised): 26 s on 16 vCPUs (AMD EPYC).", "HSE06 DFPT permittivity and Born charges with their ground state (14 atoms, 3×3×3 k-mesh, 6×6×6 k-mesh for the field's response in a reduced basis, 2×2×2 k-mesh for the exact exchange in that response, spin-polarised): 19 min on 32 vCPUs (AMD EPYC).", "PBEsol+U single point, 14 runs (14 atoms, spin-polarised): from 6 s (16 k-points, light settings) to 21 s (3×3×3 k-mesh) on 4 vCPUs (AMD EPYC), summing to 2.8 min.", "PBEsol+U search for the lowest filling of the orbitals, 2 runs (14 atoms, 2×2×2 k-mesh, spin-polarised, light settings): 7 s each on 4 vCPUs (AMD EPYC).", "PBEsol+U relaxation (14 atoms, 4×4×4 k-mesh, spin-polarised, 5 steps): 23 s on 4 vCPUs (AMD EPYC).", "PBEsol+U single point with band energies, 2 runs (14 atoms, 5×5×5 k-mesh, spin-polarised): 28 s (bands at 33 k-points) and 30 s (bands at 19 k-points) on 4 vCPUs (AMD EPYC).", "PBEsol+U DFPT Γ-point phonons, permittivity and Born charges with their ground state (14 atoms, 5×5×5 k-mesh, further k-points of its own for the field's response, spin-polarised): 2.4 min on 16 vCPUs (AMD EPYC).", "Together these used 12 vCPU-hours."]}}